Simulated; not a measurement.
{"formula": "TlLaI", "space_group": "P-3m1", "property": "relaxed structure and formation energy", "method": {"name": "r²SCAN+rVV10", "program": "our DFT code", "known_error": "On layered crystals in our tests, it missed measured formation enthalpies by 0.08 eV per atom and volumes by 1.9% on average. Its competing phases and elements may have used any of our builds. Put on one zero, their energies agreed within 0.13 meV per atom in nine of ten, but about one magnetic run in fifty ended in another state."}, "notes": ["A learned potential took the relaxation's first steps, and DFT finished it. No distortion of lower symmetry was looked for, except any that an order of spins or orbitals brings, so the crystal may be unstable against one.", "The values with spin–orbit coupling rest on a further run, with no atom moved. All the others leave it out. In our tests on six compounds, our DFT code and VASP differed by 0.01 eV per atom on average in the coupling's effect on the formation energy.", "The hull is built from a list of measured and predicted phases of these elements, in the same method. Most of those were relaxed by a learned potential and then loosely by DFT, which in a few left the potential's cell as it was.", "Without spin–orbit coupling, which lowers free atoms of Tl, Pb, Bi and Po, the cohesive energy is too high.", "With spin–orbit coupling a gap in r²SCAN+rVV10 is usually too narrow, so it needn't be nearer the real one than the gap without."], "caution": "Some of these results are doubtful; see the notes after them.", "structure": {"cell": {"a": 4.709, "c": 11.516}, "sites": [["Tl", "2d", "1/3", "2/3", 0.0482], ["La", "2c", 0, 0, 0.1919], ["I", "2d", "1/3", "2/3", 0.6414]], "relaxed_in": "r²SCAN+rVV10", "before_relaxation": {"source": "a calculated one from the Alexandria database", "space_group": "P-3m1", "cell": {"a": 4.784, "c": 11.832}, "sites": [["Tl", "2d", "1/3", "2/3", 0.0485], ["La", "2c", 0, 0, 0.1875], ["I", "2d", "1/3", "2/3", 0.653]]}}, "values": {"formation_energy_eV_per_atom": -1.118, "energy_above_hull_meV_per_atom": 0, "cohesive_energy_eV_per_atom": 3.8, "band_gap_eV": 0.45, "gap_is_direct": false, "least_direct_gap_eV": 0.92, "density_g_per_cm3": 7.06, "volume_Å3_per_atom": 36.87, "magnetic_order": "none", "formation_energy_with_spin_orbit_eV_per_atom": -1.147, "band_gap_with_spin_orbit_eV": 0.35, "least_direct_gap_with_spin_orbit_eV": 0.62, "dimensions_of_bonding": 2, "is_polar": false, "nearest_neighbours_Å": {"Tl–Tl": 2.94, "Tl–La": 3.18, "La–I": 3.33}, "neighbours": {"Tl": "3 Tl at 2.94 Å and 3 La at 3.18 Å", "La": "3 Tl at 3.18 Å and 3 I at 3.33 Å", "I": "3 La at 3.33 Å [ILa₃ trigonal pyramid]"}, "lowest_mixture_of_other_formulas": [{"formula": "La3Tl5", "space_group": "Cmcm", "share_of_atoms": 0.533, "formation_energy_eV_per_atom": -0.561, "structure_is_from": "the Materials Project"}, {"formula": "La2I5", "space_group": "P2_1/m", "share_of_atoms": 0.467, "formation_energy_eV_per_atom": -1.727, "structure_is_from": "the Materials Project"}], "energy_above_that_mixture_meV_per_atom": -13}, "notes_on_the_results": {"notes": ["With a gap as narrow as this crystal's, r²SCAN+rVV10 can put the wrong valley lowest, as it does in Ge.", "Through its 3 I, La shares corners with 6 La (La–I–La 90°). That count leaves out Tl.", "The strongest bonds, judged by their lengths, form layers, and the shortest contact between those is I–I at 4.24 Å.", "The formation energy is relative to hcp Tl, double hcp La and solid I₂.", "Another structure of this formula, one from Alexandria in space group R-3m, lies 1 meV per atom above the crystal, which counts as a tie, and has nearly the same volume.", "No moments survive from a start with parallel spins.", "The band gap is indirect, from A to M. The least direct gap lies at A.", "Spin–orbit coupling changes the gap by at most a third, and on average narrows the direct gaps by under a third of the least one, so the bands are taken not to be inverted by it.", "In r²SCAN+rVV10, a gap as narrow as this crystal's is often half the real one, or less."]}, "run_times": {"relaxation_and_ground_state": ["The learned potential PET-MAD, first guess at the structure, which DFT may not use (6 atoms): 24 s on 4 vCPUs (Intel Xeon).", "Our DFT code, r²SCAN+rVV10 single point, 3 runs (6 atoms): from 7 s (81 k-points) to 13 s (50 k-points, spin-polarised) on 4 vCPUs (Intel Xeon), summing to 32 s.", "Our DFT code, r²SCAN+rVV10 relaxation (6 atoms, 72 k-points, 7 steps): 17 s on 4 vCPUs (Intel Xeon).", "Our DFT code, r²SCAN+rVV10 relaxation (6 atoms, 243 k-points, 4 steps): 11 s on 16 vCPUs (Intel Xeon).", "Our DFT code, r²SCAN+rVV10 single point with band energies, 2 runs (6 atoms, 144 k-points): 7 s (bands at 8 k-points) and 13 s (bands at 71 k-points) on 4 vCPUs (Intel Xeon).", "Our DFT code, r²SCAN+rVV10+SOC single point with band energies, 2 runs (6 atoms, 81 k-points): 4 s (with a search for the band edges over many further k-points) and 11 s (bands at 9 k-points) on 16 vCPUs.", "Together these used 13 vCPU-minutes."]}}